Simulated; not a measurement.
{"formula": "Er2ZrS5", "space_group": "Pnma", "property": "relaxed structure and formation energy", "method": {"name": "r²SCAN", "program": "our DFT code", "known_error": "On compounds of trivalent lanthanides with 4f in the core in our tests, it missed measured volumes by 1.5% and five formation enthalpies by 0.1 eV per atom on average. Its competing phases and elements may have used any of our builds. Put on one zero, their energies agreed within 0.13 meV per atom in nine of ten, but about one magnetic run in fifty ended in another state."}, "notes": ["A learned potential took the relaxation's first steps, and DFT finished it. No distortion of lower symmetry was looked for, except any that an order of spins or orbitals brings, so the crystal may be unstable against one.", "The hull is built from a list of measured and predicted phases of these elements, in the same method. Most of those were relaxed by a learned potential and then loosely by DFT, which in a few left the potential's cell as it was.", "A label such as S1 counts that element's sites, in the structure's order.", "Our list of phases has no other structure of this formula, so none was compared.", "Er is calculated as trivalent, with its 4f electrons held in the core, so their moment and levels are left out. Its PAW file is pslibrary's, regenerated with an added f projector that was set by agreement with VASP.", "Holding 4f in the core leaves false steps in formation energy from one lanthanide to the next. The energy above the hull mostly cancels these steps. A frozen 4f shell overstates the lanthanides' contraction. In our r²SCAN tests against measured cells, insulators' volumes were typically 2% too large with Pr or Nd and 1 to 2% too small with Dy to Tm, against 0.5% too large with Y, La or Lu.", "The gap in r²SCAN is typically 20 to 30% too narrow, by our tests."], "structure": {"cell": {"a": 11.552, "b": 7.673, "c": 7.215}, "sites": [["Er", "8d", 0.1797, 0.003, 0.0178], ["Zr", "4c", 0.4946, 0.25, 0.0783], ["S", "4c", 0.2088, 0.25, 0.3058], ["S", "4c", 0.3186, 0.25, 0.828], ["S", "4c", 0.4976, 0.25, 0.4508], ["S", "8d", 0.0971, 0.037, 0.6594]], "relaxed_in": "r²SCAN", "before_relaxation": {"source": "a calculated one from the Materials Project", "space_group": "Pnma", "cell": {"a": 11.549, "b": 7.672, "c": 7.215}, "sites": [["Er", "8d", 0.1798, 0.0032, 0.0174], ["Zr", "4c", 0.4945, 0.25, 0.0782], ["S", "4c", 0.2089, 0.25, 0.3058], ["S", "4c", 0.3188, 0.25, 0.8279], ["S", "4c", 0.4978, 0.25, 0.4504], ["S", "8d", 0.0971, 0.0371, 0.6593]]}}, "values": {"formation_energy_eV_per_atom": -2.166, "energy_above_hull_meV_per_atom": 11, "band_gap_eV": 1.59, "gap_is_direct": true, "least_direct_gap_eV": 1.59, "density_g_per_cm3": 6.09, "volume_Å3_per_atom": 19.99, "magnetic_order_without_4f_moments": "none", "dimensions_of_bonding": 3, "is_polar": false, "nearest_neighbours_Å": {"Zr–S": 2.51, "Er–S": 2.77}, "neighbours": {"Er": "8 S at 2.77 to 2.96 Å", "Zr": "7 S at 2.51 to 2.72 Å", "S1": "1 Zr at 2.61 Å and 4 Er (2 at 2.79 and 2 at 2.83 Å)", "S2": "1 Zr at 2.72 Å and 4 Er (2 at 2.84 and 2 at 2.96 Å)", "S3": "1 Zr at 2.69 Å and 4 Er (2 at 2.84 and 2 at 2.86 Å)", "S4": "2 Zr at 2.51 and 2.65 Å and 2 Er at 2.77 and 2.79 Å"}, "shortest_distances_of_other_pairs_Å": {"Er–Er": 3.79}, "lowest_mixture_of_other_formulas": [{"formula": "Er2S3", "space_group": "Ia-3", "share_of_atoms": 0.625, "formation_energy_eV_per_atom": -2.407, "structure_is_by_analogy": true}, {"formula": "ZrS2", "space_group": "P-3m1", "share_of_atoms": 0.375, "formation_energy_eV_per_atom": -1.793, "structure_is_from": "the Materials Project"}], "energy_above_that_mixture_meV_per_atom": 11}, "notes_on_the_results": {"notes": ["Through its 8 S, Er shares faces with 4 Er, edges with 1 Er and 4 Zr, and corners with 6 Er and 2 Zr. Through its 7 S, Zr shares edges with 8 Er and 2 Zr, and corners with 4 Er.", "The formation energy is relative to hcp Er (taken without spin, though weak 5d moments would lower that metal by about 20 meV per atom in r²SCAN with 4f frozen), ω-Zr (lower in r²SCAN than its usual form) and orthorhombic S₈.", "The Er₂S₃ in the mixture lies 11 meV per atom below a measured form, which is in space group P2_1/m (COD 1526828).", "The relaxed crystal is itself among the listed phases, one from the Materials Project, and the Materials Project or the COD lists a sample in its space group.", "No moments survive from a start with parallel spins.", "The band gap is direct, at Γ."]}, "run_times": {"relaxation_and_ground_state": ["The learned potential PET-OMat, first guess at the structure, which DFT may not use (32 atoms): 7 s on 4 vCPUs (Intel Xeon).", "Our DFT code, r²SCAN single point (32 atoms, 18 k-points, spin-polarised): 48 s on 4 vCPUs (AMD EPYC).", "Our DFT code, r²SCAN single point (32 atoms, 72 k-points): 18 s on 16 vCPUs (AMD EPYC).", "Our DFT code, r²SCAN relaxation (32 atoms, 18 k-points, 6 steps): 16 s on 16 vCPUs (AMD EPYC).", "Our DFT code, r²SCAN single point with band energies (32 atoms, 18 k-points, bands at 54 k-points): 24 s on 16 vCPUs (AMD EPYC).", "Our DFT code, r²SCAN single point with band energies (32 atoms, 18 k-points, bands at 4 k-points): 30 s on 4 vCPUs (AMD EPYC).", "Together these used 21 vCPU-minutes."]}}